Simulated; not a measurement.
{"formula": "Sr3Ga11", "space_group": "Immm", "property": "relaxed structure and formation energy", "method": {"name": "r²SCAN", "program": "dft", "known_error": "On alloys and other crystals with few anions or none in our tests, it missed measured formation enthalpies by 0.05 eV per atom and volumes by 1.5% on average. Its competing phases and elements may have used any of our builds. Put on one zero, their energies agreed within 0.13 meV per atom in nine of ten, but about one magnetic run in fifty ended in another state."}, "notes": ["A learned potential took the relaxation's first steps, and DFT finished it. No distortion of lower symmetry was looked for, except any that an order of spins or orbitals brings, so the crystal may be unstable against one.", "The hull is built from a list of measured and predicted phases of these elements, in the same method. Most of those were relaxed by a learned potential and then loosely by DFT, which in a few left the potential's cell as it was.", "The states at the Fermi level are averaged over about 0.1 eV.", "A label such as Sr1 counts that element's sites, in the structure's order.", "The formation energy is relative to fcc Sr (ferromagnetic in r²SCAN, unlike the real metal; the moments lower that metal by about 8 meV per Sr atom) and α-Ga.", "Our list of phases has no other structure of this formula, so none was compared."], "values": {"formation_energy_eV_per_atom": -0.398, "energy_above_hull_meV_per_atom": 94, "cohesive_energy_eV_per_atom": 3.01, "band_gap_eV": 0.0, "states_at_fermi_level_per_eV_per_atom": 0.33, "unenhanced_sommerfeld_coefficient_mJ_per_K2_per_mol_of_atoms": 0.79, "density_g_per_cm3": 5.75, "volume_Å3_per_atom": 21.23, "magnetic_order": "none", "dimensions_of_bonding": 3, "is_polar": false, "nearest_neighbours_Å": {"Ga–Ga": 2.62, "Sr–Ga": 3.24}, "neighbours": {"Sr1": "16 Ga (8 at 3.35, 4 at 3.39 and 4 at 3.64 Å)", "Sr2": "14 Ga at 3.24 to 3.51 Å", "Ga1": "8 Ga (4 at 3.07 and 4 at 3.10 Å) and 4 Sr at 3.28 Å [cuboctahedron]", "Ga2": "8 Ga (2 at 2.66, 4 at 2.99 and 2 at 3.10 Å, the nearest two 107° apart) and 4 Sr (2 at 3.25 and 2 at 3.64 Å) [distorted cuboctahedron]", "Ga3": "6 Ga at 2.64 to 3.07 Å and 4 Sr (2 at 3.24, 1 at 3.39 and 1 at 3.51 Å) [2 more Ga at 3.46 Å]", "Ga4": "5 Ga at 2.62 to 2.69 Å and 4 Sr (2 at 3.30 and 2 at 3.35 Å)"}, "lowest_mixture_of_other_formulas": [{"formula": "SrGa4", "space_group": "I4/mmm", "share_of_atoms": 0.893, "formation_energy_eV_per_atom": -0.479, "structure_is_from": "the Materials Project"}, {"formula": "SrGa2", "space_group": "P6/mmm", "share_of_atoms": 0.107, "formation_energy_eV_per_atom": -0.602, "structure_is_from": "the Materials Project"}], "energy_above_that_mixture_meV_per_atom": 94}, "structure": {"cell": {"a": 4.434, "b": 10.109, "c": 13.26}, "sites": [["Sr", "2a", 0, 0, 0], ["Sr", "4i", 0, 0, 0.3177], ["Ga", "2d", 0.5, 0, 0.5], ["Ga", "4h", 0, 0.2147, 0.5], ["Ga", "8l", 0, 0.2701, 0.1509], ["Ga", "8l", 0, 0.3704, 0.3385]], "relaxed_in": "r²SCAN", "before_relaxation": {"source": "a calculated one from the Alexandria database", "space_group": "Immm", "cell": {"a": 4.452, "b": 10.346, "c": 13.357}, "sites": [["Sr", "2a", 0, 0, 0], ["Sr", "4i", 0, 0, 0.3178], ["Ga", "2d", 0.5, 0, 0.5], ["Ga", "4h", 0, 0.2154, 0.5], ["Ga", "8l", 0, 0.2705, 0.1494], ["Ga", "8l", 0, 0.3718, 0.3375]]}}, "notes_on_the_results": {"notes": ["The relaxed crystal is itself among the listed phases, one built by analogy with a form of Sr₃In₁₁.", "No moments survive from a start with parallel spins."]}, "run_times": {"relaxation_and_ground_state": ["The learned potential PET-MAD, first guess at the structure, which DFT may not use (14 atoms): 14 s on 4 vCPUs (AMD EPYC).", "r²SCAN single point, 2 runs (14 atoms): 14 s (135 k-points, light settings) and 23 s (45 k-points, spin-polarised) on 4 vCPUs (AMD EPYC).", "r²SCAN single point, 2 runs (14 atoms): 8 s (135 k-points, spin-polarised, light settings) and 11 s (288 k-points) on 16 vCPUs (AMD EPYC).", "r²SCAN relaxation, 2 runs (14 atoms): 12 s (135 k-points, 5 steps) and 16 s (288 k-points, 4 steps) on 16 vCPUs (AMD EPYC).", "r²SCAN single point with band energies (14 atoms, 160 k-points, bands at 148 k-points): 23 s on 16 vCPUs (AMD EPYC).", "Together these used 22 vCPU-minutes."]}}